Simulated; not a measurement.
{"formula": "Cs2VF6", "space_group": "Cmcm", "property": "magnetic ordering temperature, exchange couplings and magnons", "method": {"name": "r²SCAN+U (U = 1 eV on V) fit to collinear orders' energies, with a classical Monte Carlo", "program": "The DFT code and UppASD 6.0.2", "known_error": "On oxides and fluorides with a U it was mostly too low, and came within a quarter of the measured ordering temperature for 7 of 9 in our first test but only 1 of 11 in a second, where it gave 0.1 to 2 times the measured one, and it was far too high for a ferromagnetic iodide."}, "notes": ["These values belong to the calculated collinear order, which may well not be the real one, and another order would have others.", "The couplings are from the energies of collinear orders, with the relaxed crystal held. 15 runs were made, in cells of up to 36 atoms. The k-meshes have 16 to 36 points.", "The model leaves out anisotropy, which can hold a collinear order against a small gain.", "The Curie–Weiss temperature is much rougher than an ordering temperature, and can have the wrong sign where couplings compete.", "A coupling's neighbours are the number of such pairs that an atom of its first site has, on average.", "With the same couplings, quantum spins S would have mean-field and Curie–Weiss temperatures (S + 1)/S times as large as these classical ones.", "With a U the couplings and magnons may still be too strong. Classical spins order too low, which can hide that in the temperature.", "The remaining notes are on the crystal's structure and ground state.", "In our tests on five chlorides and bromides, the gap in r²SCAN with a U was up to 1.5 eV too narrow. We have tested no fluoride, whose gap may be several eV too narrow.", "r²SCAN+U can choose the wrong magnetic order, or give one to a crystal that really has none.", "A U can give moments to a compound with one d electron that really has none, as it does the metal SrVO₃, and VO₂, whose ions really pair."], "caution": "Some of these results are doubtful; see the notes after them.", "values": {"curie_temperature_K": null, "mean_field_temperature_K": null, "curie_weiss_temperature_K": 0.24, "model_keeps_the_order": false, "magnon_bandwidth_meV": null, "mean_spins_with_what_they_induce_μB": {"V": 1.0}, "chief_couplings": [{"pair": "V–V", "distance_Å": 4.94, "neighbours": 2, "J_meV": 0.05}, {"pair": "V–V", "distance_Å": 6.2, "neighbours": 2, "J_meV": -0.03}, {"pair": "V–V", "distance_Å": 6.2, "neighbours": 4, "J_meV": 0.0}, {"pair": "V–V", "distance_Å": 7.27, "neighbours": 2, "J_meV": 0.0}, {"pair": "V–V", "distance_Å": 7.93, "neighbours": 8, "J_meV": 0.0}]}, "structure": {"cell": {"a": 6.189, "b": 14.61, "c": 7.274}, "sites": [["Cs", "4c", 0, 0.0462, 0.25], ["Cs", "4c", 0, 0.7283, 0.25], ["V", "4c", 0, 0.3854, 0.25], ["F", "4c", 0, 0.2596, 0.25], ["F", "4c", 0, 0.5074, 0.25], ["F", "16h", 0.2182, 0.3823, 0.0708]], "relaxed_in": "r²SCAN+U (U = 1 eV on V)", "starting_structure": "a calculated one from the Materials Project"}, "ground_state": {"method": "r²SCAN+U", "program": "dft", "energy_above_hull_meV_per_atom": 0, "magnetic_order": "ferromagnetic", "kind_of_order_is_decided_in_this_method": false}, "notes_on_the_results": {"notes": ["They are fitted to E = −Σ J e·e over pairs of unit vectors, so a positive J favours parallel spins. There are 6 couplings, out to 7.9 Å, which take in those of longer bonds. The fit misses the energies by 0.00 meV per spin, where those energies span 0.17 meV per spin. One of the orders lies 0.05 meV per spin below the calculated order.", "All of one atom's couplings add up to: V +0.06 meV.", "Cooled in UppASD, the model ends in a spiral or canted state, 0.05 meV per spin below this order. That gain is 62.1% of the cooled state's energy. In that state the V–V pairs at 6.20 Å that are parallel in this order have a mean cosine of −0.33, and the V–V pairs at 7.93 Å that are parallel in this order have a mean cosine of −0.50.", "In a classical Monte Carlo (UppASD) the cooled state orders at 0.25 K, against 0.63 K in mean field. Since that state isn't the collinear order that was calculated, neither of its temperatures is given as a value. In one direction its order has next to no stiffness, since its layers or chains are hardly coupled or since couplings cancel, and a lone layer or chain of such spins never quite orders. So the Monte Carlo's figure is only an estimate: the temperature at which the order spreads across the finite sample that was simulated, or across one of its layers. Whether and where the real crystal orders would depend on its anisotropy and on quantum fluctuations, which are left out.", "The remaining notes are on the crystal's structure and ground state.", "The magnetic order is undecided, since the lowest states are too close to rank with confidence."]}, "run_times": {"this_property": ["r²SCAN+U single point, 2 runs (18 atoms, 36 k-points, spin-polarised): 16 to 26 s each on 4 vCPUs (AMD EPYC).", "r²SCAN+U single point, 13 runs (36 atoms, spin-polarised): from 12 s to 22 s (both of those: 18 k-points) on 16 vCPUs (AMD EPYC), summing to 3.6 min.", "UppASD, classical Heisenberg Monte Carlo temperature scan with the model's ground state (2 spins and 18 couplings per cell, supercells of some thousands of spins): 64 s on 16 vCPUs (AMD EPYC).", "Together these used 77 vCPU-minutes."]}}